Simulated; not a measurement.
{"formula": "Hg3TeS2", "space_group": "Cc", "property": "lattice thermal conductivity", "of": {"temperature_K": 600}, "method": {"name": "the phonons' Boltzmann equation with three-phonon, four-phonon and isotope scattering but none by electrons, and wave-like tunnelling between branches, on forces from r²SCAN+rVV10", "program": "The DFT code, phono3py 4.13 and FourPhonon 1.3, with our own scripts for the force constants", "known_error": "In our tests near 300 K, some in PBEsol, crystals that were too anharmonic for this method or had imaginary modes came out at 0.3 to 4 times the measured value."}, "notes": ["Te and S are ordered here on sites with like surroundings, over which a real sample may mix them at random. The conductivity is the ordered model's. Scattering by disorder is left out, so the disordered alloy's may be several times lower, above all where it mixes unlike masses.", "An element's sites are numbered in the order in which the structure lists them.", "The supercells' electrons are smeared by 0.2 eV, which weakens any anomaly that comes from the Fermi surface.", "Wavevectors q are in the reciprocal axes of the conventional cell. After ≡ comes the shortest equivalent one.", "The values leave out spin–orbit coupling."], "caution": "Some of these results are doubtful; see the notes after them.", "values": {"conductivity_W_per_m_K": null}, "structure": {"cell": {"a": 7.459, "b": 12.968, "c": 7.46, "beta": 109.43}, "sites": [["Hg", "4a", 0, 0.0798, 0], ["Hg", "4a", 0.0254, 0.2373, 0.5075], ["Hg", "4a", 0.0299, 0.3971, 0.0336], ["Te", "4a", 0.3967, 0.0842, 0.1377], ["S", "4a", 0.3907, 0.2595, 0.6401], ["S", "4a", 0.392, 0.4174, 0.1359]], "relaxed_in": "r²SCAN+rVV10", "starting_structure": "a calculated one from the Alexandria database"}, "ground_state": {"method": "r²SCAN+rVV10", "program": "dft", "energy_above_hull_meV_per_atom": 43, "magnetic_order": "none"}, "notes_on_the_results": {"notes": ["The conductivity isn't settled, since in displacements as large as thermal motion's at 600 K the cubic forces are 39.2% of the harmonic ones, and we trust force constants of the lattice at rest only up to 30%. The fitted force constants give no imaginary phonon.", "Its phonons' widths are on average 53.8% of their frequencies, counting none as over 100%, where we trust this perturbation theory only up to 8%. Without four-phonon scattering, whose calculated rates are unsure once they are so high, the mean width would be 15.1%. The solution itself came to 0.29 W/(m K), as a mean over directions. That and the figures below may be far off, and count as no values. In our tests, crystals that were too anharmonic mostly came out at 0.4 to 0.9 times their measured conductivities, but CuI at 4 times. The force constants were fitted to the forces in 142 randomly displaced supercells, without the long-range forces of Born charges, which need a gap.", "By direction, the solution came to 0.29 W/(m K) along a, 0.30 along b and 0.29 along c.", "In r²SCAN+rVV10 the crystal has no gap, or one of under 0.1 eV. Heat that electrons carry, which is most of a good metal's, is left out, and so is their scattering of phonons. In our test, InAs, InSb and black phosphorus, whose calculated gaps are under 0.1 eV, came within 13% of their measured conductivities. Cu, TiC and θ-TaN came within 15% of the lattice's part in published calculations that have that scattering, but W was 4 times as high. Al was about 2 to 3.5 times as high as published even without it. TiN, HfN, TaC and NbC, which were checked for their high values, were 4 to 9 times as high as published lattice parts.", "The heat capacity is 1.44 MJ/(m³ K). In displacements as large as classical thermal motion's, the cubic forces are 39% of the harmonic ones. The strongest bonds set that figure, which says little of a loosely held atom. Over all the modes, most of which carry little heat, the phonons' widths are on average 53.8% of their frequencies, and would be 15.1% without four-phonon scattering. Four-phonon collisions make 61% of the scattering of those that carry the heat.", "Half of the heat is carried by phonons below 56 cm⁻¹, and nine tenths below 84, in a spectrum that reaches 272 and whose widest gap runs from 142 to 196. Half is carried by free paths of over 0.88 nm, in modes that hold 1.6% of the heat capacity. Half is carried by phonons that are faster than 1.5 km/s, and half by those that live longer than 0.51 ps. These medians follow whichever modes still carry the heat, so more scattering can raise them.", "By frequency, in steps of 20 cm⁻¹ from zero, the shares of the heat are 20, 11, 27, 29, 7, 0 and 1%, with 4% above 140. By branch, counted from the lowest at each wavevector, the first 6 carry 9, 9, 1, 1, 1 and 1%, and the other 30 together 79%.", "These are the 8 modes with the largest shares of the heat on this mesh of 810 wavevectors, each with its number of equivalent wavevectors, its frequency, speed and lifetime, and their joint share: branch 2 at q = (0, 1/5, 0), ×2, 8 cm⁻¹, 1.5 km/s, 6.6 ps, 1.9%; branch 2 at q = (0, 0, 1/9), ×2, 6 cm⁻¹, 1.6 km/s, 5.8 ps, 1.7%; branch 1 at q = (0, 1/5, 1/9), ×4, 9 cm⁻¹, 1.6 km/s, 2.5 ps, 1.4%; branch 2 at q = (1/9, 0, 0), ×2, 6 cm⁻¹, 1.3 km/s, 6.7 ps, 1.4%; branch 1 at q = (1/9, 1/5, 0), ×4, 8 cm⁻¹, 1.5 km/s, 2.2 ps, 1.1%; branch 2 at q = (1/9, 1/5, 0), ×4, 11 cm⁻¹, 1.3 km/s, 2.6 ps, 0.9%; branch 1 at q = (0, 0, 1/9), ×2, 6 cm⁻¹, 1.3 km/s, 4.7 ps, 0.9%; branch 1 at q = (0, 1/5, 0), ×2, 4 cm⁻¹, 0.85 km/s, 9.7 ps, 0.9%. The modes nearest Γ also stand for the longer waves that the mesh misses, so their shares, and those of the lowest frequencies, depend on the mesh. The four-phonon rates are sampled at random, so the lifetime and share of a mode that is scattered mostly that way can be far off.", "It would be 59% higher without four-phonon scattering, the same with one isotope of each element, and the same by relaxation times, which treat every collision as resisting the flow. Tunnelling between modes gives 85% of it, or 0.25 W/(m K), which is left out of the shares of the heat above. In grains of 100 nm, whose walls scatter every phonon, it is 0.29 W/(m K), or 100% as much. Of the heat in those grains, tunnelling aside, half is carried below 56 cm⁻¹ and nine tenths below 84, and the lowest three branches carry 18%. With the bulk crystal's tunnelling, the conductivity within such a grain is 0.29 W/(m K) along a, 0.30 along b and 0.29 along c. Tunnelling isn't calculated again for the mean values without four-phonon scattering, with one isotope of each element and in grains, but is held at 0.25 W/(m K).", "By the fitted force constants, the lowest optical mode at Γ is 17 cm⁻¹, moving the atoms mostly along b, with 83% of its kinetic energy on Hg (43% on Hg3 and 21% on Hg1) and 14% on Te; and the lowest mode of the waves that double the cell, at the zone-boundary point q = (1, 0, 0) ≡ (0, 1, 0), is 9 cm⁻¹, with 87% of its kinetic energy on Hg (42% on Hg3 and 23% on Hg1) and 11% on Te. Under 40 cm⁻¹ the fit can be off by tens of cm⁻¹, and can hide a weak instability.", "At 600 K its phonons are strongly damped. Heat then also shifts their frequencies, which is left out, and can change the value by a third or more.", "Its harmonic spectrum, by frozen waves, leaves it unsettled whether any mode is imaginary.", "The remaining notes are on the crystal's structure and ground state.", "The ground state's bands, in r²SCAN+rVV10, touch or overlap only slightly, and that functional can close a real gap."]}, "run_times": {"this_property": ["Drawing of randomly displaced supercells: 2 s on 4 vCPUs (Intel Xeon).", "r²SCAN+rVV10 single point, 146 runs: from 16 s (48 atoms, 12 k-points) to 2.1 min (60 atoms, 24 k-points) on 16 vCPUs, summing to 1.9 h.", "phono3py and FourPhonon, phonon Boltzmann transport with three-phonon scattering and randomly sampled four-phonon processes, after a fit of force constants to given forces (12 atoms, 810 three-phonon q-points): 11 min on 16 vCPUs (AMD EPYC).", "Together these used 34 vCPU-hours."]}}